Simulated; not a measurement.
{"formula": "SnS", "space_group": "Cmcm", "property": "point defect", "of": {"defect": "Li on Sn's site"}, "method": {"name": "HSE06 supercell at one k-point, with the atoms held where r²SCAN+rVV10 left them after a search in PBEsol, and corrected for its size", "program": "VASP 6.6.1, with our DFT code for the band gap and the permittivities, and pydefect 0.10.1 for the correction", "known_error": "Only two deep acceptors' levels were checked, which were 0.06 and 0.13 eV deeper than measured."}, "notes": ["Charges from +1 to −1 were calculated, in a supercell of 48 atoms whose images lie 11.6 Å apart. There, at one mean-value k-point, away from Γ, VASP relaxed eight defect structures with PBEsol, and then, with r²SCAN+rVV10, the best at each charge that the defect held. A relaxation stops, often at its first step in the second functional, once it is predicted to gain under 4 meV more in the first or 8 meV in the second, and that gain is counted. One that runs out of steps may have up to 50 meV left. The size correction (after Kumagai and Oba) uses a static permittivity taken as 20 to over 200 by axis. In our DFT code's perturbation theory with r²SCAN a polar vibration is imaginary, at 97i cm⁻¹, so the crystal has no static permittivity of its own, and that vibration is taken as real and very soft.", "Only the nearest neighbours are listed, so longer bonds may be left out.", "A shallow level's depth isn't the hybrid's own, since the model takes its mass and permittivity from the study in r²SCAN.", "The remaining notes are on the crystal's structure and ground state.", "A real form can lie above another if it is made at high pressure or temperature. DFT can also misrank two forms, as r²SCAN puts rutile above anatase, and hcp Co above bcc."], "caution": "Some of these results are doubtful; see the notes after them.", "values": {"host_band_gap_eV": 0.57, "stable_charges": [0, -1], "transition_levels": [{"charges": "0/-1", "above_valence_band_eV": 0.0, "below_conduction_band_eV": 0.57, "kind": "shallow acceptor"}]}, "structure": {"cell": {"a": 4.062, "b": 11.565, "c": 4.063}, "sites": [["Sn", "4c", 0, 0.1251, 0.25], ["S", "4c", 0, 0.3476, 0.25]], "relaxed_in": "r²SCAN+rVV10", "starting_structure": "a measured one from the Crystallography Open Database"}, "ground_state": {"method": "r²SCAN+rVV10", "program": "our DFT code", "energy_above_hull_meV_per_atom": 23, "magnetic_order": "none"}, "notes_on_the_results": {"notes": ["By its imaginary polar vibration the perfect crystal would distort at 0 K, and these numbers are for the undistorted form.", "VASP then ran HSE06 on two of the defect's structures and on the perfect cell, with the atoms held. Those are the states that were stable in r²SCAN or might become so, and the hybrid hasn't tested any other charge. The valence-band top is the perfect cell's highest level, moved by r²SCAN's step from its k-point to the true top, and the gap of 0.6 eV is HSE06's by our DFT code. These values leave out spin–orbit coupling, which narrows the ground state's gap by 0.02 eV.", "As the Fermi level rises through the gap, the defect's charge goes from 0 to −1. (0/−1) is shallow: no deeper state of its hole was found, and a hydrogen-like model with a calculated band mass of 0.13 free-electron masses binds it by under 0.01 eV. No positive state was found to be stable in the gap.", "Counting from the valence-band top, the study from r²SCAN+rVV10's energies, in the same gap, has (0/−1) shallow, under 0.01 eV from the valence-band top by a hydrogen-like model.", "At a charge of −1, it has 3 S at 2.39 to 2.57 Å, where Sn had 5 S at 2.57 to 2.89 Å (of which 2 S are now 3.10 Å away), and lies 0.5 Å off the site.", "In HSE06 some of the charge is in a band at a charge of 0, so that state is left out.", "These further numbers aren't settled. A state at a charge of 0 isn't counted, since some of the charge is in a band. If it is counted, then by HSE06's own states, at 0 and −1, (0/−1) lies 0.19 eV inside the valence band. The energy of so spread a hole depends on the cell. At its one k-point, the perfect crystal's highest filled level lies 0.31 eV below the valence-band top, and the hole gains up to 0.11 eV by exchange with itself.", "The remaining notes are on the crystal's structure and ground state.", "The crystal lies 23 meV per atom above another structure of this formula, a measured one (COD 8104281) in space group Pnma.", "In r²SCAN+rVV10, a gap as narrow as this crystal's is often half the real one, or less."]}, "run_times": {"this_property": ["Our DFT code, r²SCAN single point, 2 runs (4 atoms): 4 s (120 k-points) and 5 s (400 k-points) on 4 vCPUs.", "Our DFT code, r²SCAN single point with band energies, 5 runs (4 atoms): from 3 s (240 k-points, bands at 10 k-points) to 15 s (240 k-points, bands at 239 k-points) on 4 vCPUs, summing to 32 s.", "Our DFT code, HSE06 single point with band energies (4 atoms, 300 k-points, bands at 5 k-points): 73 s on 16 vCPUs (AMD EPYC).", "Our DFT code, r²SCAN DFPT Γ-point phonons, permittivity and Born charges with their ground state (4 atoms, 240 k-points, 750-point k-mesh for the density and further k-points of its own for the field's response): 39 s on 16 vCPUs (AMD EPYC).", "pydefect, finite-size charge corrections, 8 runs: 2 to 3 s each on 4 vCPUs, summing to 20 s.", "Its runs, timed or not, include those on the perfect crystal, and the semilocal search for the defect's structures."]}}